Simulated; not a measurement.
{"formula": "Cs4Pm3BiS8", "space_group": "R-3m", "property": "band gap", "method": {"name": "HSE06, without phonons or spin–orbit coupling, but for the values that name the coupling", "program": "our DFT code", "known_error": "In our tests on six semiconductors with 4f electrons in the core, HSE06's gap was narrower than the measured one, mostly an edge of absorption, by 0.35 eV on average and by up to 0.6."}, "notes": ["Whether the gap is direct is left open, since the calculated cell is nearly 4 copies of a smaller one, whose bands it folds together.", "Real 4f levels can lie within the gap, and absorb light below it.", "The remaining notes are on the crystal's structure and ground state.", "Pm is calculated as trivalent, with its 4f electrons held in the core, so their moment and levels are left out. Its PAW file is pslibrary's, regenerated with an added f projector that was set by agreement with VASP.", "The ground state's values with spin–orbit coupling are our DFT code's without it, plus the changes that VASP finds in r²SCAN, since our DFT code can't add it with our PAW files that hold 4f electrons in the core."], "structure": {"cell": {"a": 8.346, "c": 24.122}, "sites": [["Cs", "3a", 0, 0, 0], ["Cs", "9e", 0.5, 0, 0], ["Pm", "9d", 0.5, 0, 0.5], ["Bi", "3b", 0, 0, 0.5], ["S", "6c", 0, 0, 0.2292], ["S", "18h", 0.1662, 0.8338, 0.1038]], "relaxed_in": "r²SCAN+rVV10", "starting_structure": "a calculated one from the Alexandria database"}, "values": {"band_gap_eV": 2.89, "gap_type": null, "least_direct_gap_eV": null, "band_gap_with_spin_orbit_eV": 2.86}, "ground_state": {"method": "r²SCAN+rVV10", "program": "our DFT code", "energy_above_hull_meV_per_atom": 0, "band_gap_eV": 2.41, "band_gap_with_spin_orbit_eV": 2.38, "magnetic_order_without_4f_moments": "none"}, "notes_on_the_results": {"notes": ["The gap with spin–orbit coupling is HSE06's, less the 0.03 eV that the coupling takes from the gap in VASP's r²SCAN on this structure. That is only an estimate. The coupling can't be added in our DFT code, since our PAW files with 4f electrons in the core are only scalar-relativistic."]}, "run_times": {"this_property": ["Our DFT code, HSE06 single point with band energies (16 atoms, 25 k-points, bands at 3 k-points): 3.6 min on 16 vCPUs (Intel Xeon)."]}}